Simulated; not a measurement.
{"formula": "SrSe", "space_group": "Fm-3m", "property": "the optical frequencies, with the atoms that move in each", "method": {"name": "lattice dynamics at Γ, starting from the crystal as relaxed in revPBE+D3", "program": "our DFT code", "run_in": "revPBE+D3", "as_run": ["Our DFT code calculated the vibrations at Γ by perturbation theory in revPBE+D3, for the relaxed crystal."], "in_general": "The harmonic frequencies at the zone centre of the primitive cell are calculated in the ground state's own method and magnetic order, for a metal or an insulator. They leave out the longitudinal shift, anharmonicity and the rest of the zone, so they can't show that a crystal is stable. Against 15 or more crystals' measurements, r²SCAN's and HSE06's highest frequency was typically 2 or 3% off, more if soft. Our DFT code gives the force constants, or VASP the forces on displaced atoms, from which our own scripts take them. The scripts impose the crystal's symmetry and the acoustic sum rule, and find the modes."}, "notes": ["Our DFT code calculated the vibrations at Γ by perturbation theory in revPBE+D3, for the relaxed crystal."], "values": {"lowest_optical_vibration_at_Γ_in_cm⁻¹": 141, "highest_vibration_at_Γ_without_the_longitudinal_shift_in_cm⁻¹": 141}, "structure": {"cell": {"a": 6.2}, "sites": [["Sr", "4a", 0, 0, 0], ["Se", "4b", 0.5, 0.5, 0.5]], "relaxed_in": "revPBE+D3", "starting_structure": "a measured one from the Crystallography Open Database"}, "notes_on_the_results": {"notes": ["Optical vibrations at Γ in cm⁻¹: 141 (×3). Its kinetic energy is 53% Se and 47% Sr. In a polar crystal these are the transverse frequencies.", "Each element's frequency in cm⁻¹, if one of its atoms moved in every primitive cell, all in step, with the other atoms held, as a root mean square over sites and directions: Sr 97 and Se 102. The root mean square of all the frequencies at Γ, with the three acoustic ones as zero, is 100 cm⁻¹."]}, "run_times": {"this_calculation": ["Our DFT code, revPBE+D3 DFPT Γ-point phonons with their ground state (2 atoms, 6×6×6 k-mesh): 3 s on 4 vCPUs (Intel Xeon)."]}}